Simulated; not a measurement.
{"formula": "Rb2KTl3Br6", "space_group": "C2/m", "property": "effective masses", "method": {"name": "r²SCAN+rVV10 without spin–orbit coupling or phonons, as the bare bands' conductivity masses, averaged over each edge's carriers at 300 K", "program": "The DFT code and BoltzTraP2 26.3.1"}, "notes": ["A carrier's mass is the harmonic mean over directions.", "The distance to the next band is the least at one k-point, among the states within 0.1 eV of the edge.", "Spin–orbit coupling on its heavy atoms can change the masses markedly.", "Coordinates of k are in the reciprocal axes of the conventional cell.", "The remaining notes are on the crystal's structure and ground state.", "Without spin–orbit coupling, the gap in r²SCAN+rVV10 of a halide of Tl or Pb is typically about 10% too narrow.", "With spin–orbit coupling a gap in r²SCAN+rVV10 is usually too narrow, so it needn't be nearer the real one than the gap without."], "caution": "Some of these results are doubtful; see the notes after them.", "values": {"electron_mass_mₑ": 0.45, "electron_masses_by_direction_mₑ": {"at 20° from [10−1]": 0.69, "across that direction": 0.39}, "electron_density_of_states_mass_mₑ": 0.46, "effective_density_of_conduction_states_at_300_K_per_cm3": 7.7e+18, "conduction_bottom_at": "zone-boundary point k = (1, 0, −0.5)", "distance_to_the_next_conduction_band_eV": 0.47, "hole_mass_mₑ": 4.4, "hole_masses_by_direction_mₑ": {"at 25° from c": 3.3, "along b": 4.3, "at 12° from [101]": 6.9}, "hole_density_of_states_mass_mₑ": 4.6, "effective_density_of_valence_states_at_300_K_per_cm3": 2.5e+20, "valence_top_at": "zone-boundary point k = (1, 0, −0.5)", "distance_to_the_next_valence_band_eV": 0.0}, "structure": {"cell": {"a": 20.583, "b": 4.715, "c": 9.462, "beta": 103.29}, "sites": [["Rb", "4i", 0.3344, 0, 0.6693], ["K", "2a", 0, 0, 0], ["Tl", "2c", 0, 0, 0.5], ["Tl", "4i", 0.3325, 0, 0.1656], ["Br", "4i", 0.1629, 0, 0.0752], ["Br", "4i", 0.165, 0, 0.5856], ["Br", "4i", 0.4967, 0, 0.2439]], "relaxed_in": "r²SCAN+rVV10", "starting_structure": "a calculated one from the Alexandria database"}, "ground_state": {"method": "r²SCAN+rVV10", "program": "dft", "energy_above_hull_meV_per_atom": 23, "magnetic_order": "none"}, "notes_on_the_results": {"on_the_method": {"known_error": "We have no test on bands as narrow as its holes', whose masses depend strongly on the functional, and whose real carriers often hop as small polarons."}}, "run_times": {"this_property": ["r²SCAN+rVV10 single point with band energies, 5 runs (12 atoms, 24 k-points): from 8 s (bands at 40 k-points) to 39 s (bands at 320 k-points) on 16 vCPUs (Intel Xeon), summing to 1.9 min.", "BoltzTraP2, band interpolation and Boltzmann transport (12 atoms, 4 bands, 502 irreducible k-points): 3 s on 4 vCPUs (Intel Xeon).", "Together these used 31 vCPU-minutes."]}}